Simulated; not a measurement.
{"formula": "NbVMn2", "space_group": "Fm-3m", "property": "orbital make-up of the electronic states", "method": {"name": "r²SCAN, with Löwdin's projections of the states", "program": "our DFT code", "known_error": "In our tests on 61 crystals, our DFT code and VASP agreed within 0.05 eV on a centre and 1 point on a share nine times in ten, but another choice of orbitals often changes a share by 10 to 60% of itself, and typically moves a centre by 0.1 eV, or by 0.3 for an early metal's d and 0.7 for a metal's p."}, "notes": ["Our DFT code projects the states on free atoms' orbitals, made orthogonal by Löwdin's method, and our own script averages over energy, so counts and shares are approximate.", "A shell's centre is the mean energy of the middle 80% of its filled states, over all its element's atoms, and its marks are the means around their 10% and 90% points. Its count includes its share of the bonds, so a formally empty shell has one too.", "Energies are from the Fermi level, and states are counted down to −12 eV, or −17 for Nb 4d and V 3d. A shell may have gaps between its marks, so its centre is a mean and needn't be a level. Weight in a distant band can pull a mark far out, and the centre too.", "Densities of states are of both spins, and are converged to about 5%, except beside narrow peaks and in dips. Those at the Fermi level are averaged over about 0.1 eV, so beside a steep edge they take in its tail.", "The rest of the states lies in shells that aren't named, such as most elements' outer s, or in no orbital, as between the atoms. Most metals' empty p shells aren't projected on, so their neighbours' counts and shares take in part of that weight.", "The remaining notes are on the crystal's structure and ground state.", "r²SCAN can give a metal moments that are too large, or that the real one lacks, and can choose the wrong order."], "values": {"filled_shells": {"Nb 4d": {"electrons_per_atom": 4.5, "centre_eV": -2.46, "lower_mark_eV": -4.1, "upper_mark_eV": -0.6}, "V 3d": {"electrons_per_atom": 3.8, "centre_eV": -1.89, "lower_mark_eV": -3.6, "upper_mark_eV": -0.6}, "Mn 3d": {"electrons_per_atom": 5.8, "centre_eV": -2.3, "lower_mark_eV": -3.6, "upper_mark_eV": -0.7}}, "states_at_the_fermi_level_per_eV_per_atom": 0.61, "mean_states_per_eV_per_atom_in_ranges_from_the_fermi_level": {"−1.5 to 0 eV": 1.04, "−0.3 to 0 eV": 0.7, "0 to 0.3 eV": 0.63, "0 to 1.5 eV": 0.86}, "shares_at_the_fermi_level_percent": {"Mn 3d": 42, "Nb 4d": 22, "V 3d": 15, "the rest": 21}, "states_at_the_fermi_level_per_eV_per_atom_of_its_element": {"Nb 4d": 0.54, "V 3d": 0.37, "Mn 3d": 0.51}}, "structure": {"cell": {"a": 6.116}, "sites": [["Nb", "4a", 0, 0, 0], ["V", "4b", 0.5, 0.5, 0.5], ["Mn", "8c", 0.25, 0.25, 0.25]], "relaxed_in": "r²SCAN", "starting_structure": "a calculated one from the Alexandria database"}, "ground_state": {"method": "r²SCAN", "program": "our DFT code", "energy_above_hull_meV_per_atom": 79, "magnetic_order": "ferrimagnetic"}, "notes_on_the_results": {"notes": ["Within 1.5 eV of the Fermi level the density of states, per eV and atom and averaged over about 0.1 eV, is highest (1.87) at the upper end of that range. Within 1.5 eV of the Fermi level it is lowest (0.54) at +0.60 eV."]}, "run_times": {"this_property": ["Our DFT code, r²SCAN single point with density of states (4 atoms, 10×10×10 k-mesh, 19×19×19 k-mesh for the density of states, spin-polarised): 24 s on 4 vCPUs (AMD EPYC)."]}}